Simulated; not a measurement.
{"formula": "Zn2GaO2N", "space_group": "Cmc2_1", "property": "point defect", "of": {"defect": "C on O's site"}, "method": {"name": "HSE06 supercell at one k-point, with the atoms held where r²SCAN left them after a search in PBEsol, and corrected for its size", "program": "VASP 6.6.1, with our DFT code for the band gap and the permittivities, and pydefect 0.10.1 for the correction", "known_error": "Only two deep acceptors' levels were checked, which were 0.06 and 0.13 eV deeper than measured."}, "notes": ["Charges from +4 to −2 were calculated, in a supercell of 72 atoms whose images lie 9.6 Å apart. There, at one mean-value k-point, away from Γ, VASP relaxed 28 defect structures with PBEsol, and then, with r²SCAN, the best at each charge that the defect held. A relaxation stops, often at its first step in the second functional, once it is predicted to gain under 4 meV more in the first or 8 meV in the second, and that gain is counted. One that runs out of steps may have up to 50 meV left. The size correction (after Kumagai and Oba) uses a static permittivity of 9.2 to 10.6 by axis.", "The remaining notes are on the crystal's structure and ground state.", "The gap of an oxide of Zn, Cd, In or tetravalent Sn in r²SCAN is often half the real one."], "caution": "Some of these results are doubtful; see the notes after them.", "values": {"host_band_gap_eV": 2.64, "stable_charges": [4, 2, 0, -1], "further_charges_may_be_stable": true, "transition_levels": [{"charges": "+4/+2", "above_valence_band_eV": 0.7, "below_conduction_band_eV": 1.93}, {"charges": "+2/0", "above_valence_band_eV": 1.54, "below_conduction_band_eV": 1.09}, {"charges": "0/-1", "above_valence_band_eV": 1.89, "below_conduction_band_eV": 0.75}]}, "structure": {"cell": {"a": 9.607, "b": 5.59, "c": 5.229}, "sites": [["Zn", "8b", 0.1613, 0.1707, 0], ["Ga", "4a", 0, 0.3443, 0.4941], ["O", "8b", 0.1602, 0.1729, 0.6118], ["N", "4a", 0, 0.3433, 0.1331]], "relaxed_in": "r²SCAN", "starting_structure": "a calculated one from the Alexandria database"}, "ground_state": {"method": "r²SCAN", "program": "our DFT code", "energy_above_hull_meV_per_atom": 18, "magnetic_order": "none"}, "notes_on_the_results": {"notes": ["VASP then ran HSE06 on eight of the defect's structures and on the perfect cell, with the atoms held. Those are the states that were stable in r²SCAN or might become so, and the hybrid hasn't tested any other charge. The valence-band top is the perfect cell's highest level, moved by r²SCAN's step from its k-point to the true top, and the gap of 2.6 eV is HSE06's by our DFT code.", "As the Fermi level rises through the gap, the defect's charge goes from +4 to +2, then 0, then −1. (+4/+2) lies 0.70 eV above the valence-band top and 1.93 eV below the conduction-band bottom. It takes more than one electron at once, but there the charge +3 lies 0.07 eV higher, so near that a negative U isn't shown. (+2/0) lies 1.54 eV above the valence-band top and 1.09 eV below the conduction-band bottom. It takes more than one electron at once (negative U), and there the charge +1 lies 0.56 eV higher. (0/−1) lies 1.89 eV above the valence-band top and 0.75 eV below the conduction-band bottom.", "Counting from the valence-band top, the study from r²SCAN's energies, in the same gap, has (+4/+3) at 0.65 eV; (+3/+2) at 0.69 eV; (+2/0) at 1.27 eV; (0/−1) at 1.98 eV.", "At a charge of −1, with one unpaired electron and 44% of the atoms' spin on one C, it has 1 Ga at 1.93 Å and 3 Zn at 1.95 Å, where O had 1 Ga at 1.91 Å and 3 Zn at 2.02 Å. At a charge of 0, with two unpaired electrons and 45% of the atoms' spin on one C, it has 3 Zn at 1.99 to 2.02 Å and 1 Ga at 1.99 Å, where O had 1 Ga at 1.91 Å and 3 Zn at 2.02 Å. At a charge of +2, it has 1 O at 1.33 Å, 1 N at 1.35 Å and 1 Zn at 1.93 Å, where O had 1 Ga at 1.91 Å and 3 Zn at 2.02 Å (of which 2 Zn are now 3.14 to 3.89 Å away and 1 Ga is now 2.74 Å away), and lies 2.2 Å off the site, and one O atom has moved 1.1 Å towards the defect's site. At a charge of +4, it has 1 O at 1.28 Å, 1 N at 1.36 Å and 1 Ga at 1.96 Å, where O had 1 Ga at 1.91 Å and 3 Zn at 2.02 Å (of which 3 Zn are now 2.78 to 4.27 Å away), and lies 2.1 Å off the site, and one N atom has moved 0.9 Å towards the defect's site.", "At a charge of +4, HSE06 leaves a force of 1.3 eV/Å, net of any in the perfect cell, on an atom, so that state might gain up to some tenths of an eV by relaxing.", "No charge more positive than +4 was calculated, though it may reach one, so a level may be missing. Each charge's spin was chosen at a k-point that splits degenerate levels, and in PBEsol unless another came close there, so a higher one may be the true one. At a charge of +2 and +4 it has moved so far that it is really an interstitial beside a vacancy. Only the nearest neighbours are listed, so longer bonds may be left out.", "HSE06 often makes so wide a gap too narrow, by a few tenths of an eV or, in the widest, by over 2 eV, so levels may lie further from one edge or both than is given, and one just inside the true gap may be missed."]}, "run_times": {"this_property": ["Our DFT code, r²SCAN single point (12 atoms, 72 k-points): 18 s on 4 vCPUs (AMD EPYC 7R43).", "Our DFT code, HSE06 single point (12 atoms, 64 k-points): 21 s on 16 vCPUs (AMD EPYC).", "Our DFT code, r²SCAN single point with band energies (12 atoms, 126 k-points, bands at 4 k-points): 10 s on 4 vCPUs (Intel Xeon Platinum 8375C).", "Our DFT code, r²SCAN DFPT Γ-point phonons, permittivity and Born charges with their ground state (12 atoms, 5×5×5 k-mesh, further k-points of its own for the field's response): 4.1 min on 4 vCPUs (Intel Xeon Platinum 8488C).", "pydefect, finite-size charge corrections, 41 runs: 2 to 3 s each on 4 vCPUs (AMD EPYC), summing to 1.7 min.", "Its runs, timed or not, include those on the perfect crystal, and the semilocal search for the defect's structures."]}}